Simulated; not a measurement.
{"formula": "Pd5Au2Zn2", "space_group": "C2/m", "property": "electric field gradients and quadrupole couplings", "method": {"name": "r²SCAN", "program": "our DFT code", "known_error": "These runs use's own PAW data, which differ from the ground state's."}, "notes": ["The gradients are for atoms at rest. Vzz is the tensor's principal value of largest size. A coupling is the size of eQVzz/h, for the isotope's tabulated quadrupole moment Q (Stone, IAEA, INDC(NDS)-0833, 2021). A site's number counts its element's sites in the structure's order.", "Spin–orbit coupling is left out, which can move the gradients at and beside Au. In our tests it moved some heavy elements' by next to nothing, and Bi's in Bi₂Se₃ by over half."], "caution": "Some of these results are doubtful; see the notes after them.", "values": {"sites": {"Pd1": {"Vzz_1e21_V_per_m2": -3.34, "asymmetry": 0.03, "isotope": "105Pd", "quadrupole_coupling_size_MHz": 53.4, "highest_NQR_line_MHz": 16.0}, "Pd2": {"Vzz_1e21_V_per_m2": 2.82, "asymmetry": 0.01, "isotope": "105Pd", "quadrupole_coupling_size_MHz": 45.0, "highest_NQR_line_MHz": 13.5}, "Pd3": {"Vzz_1e21_V_per_m2": 2.51, "asymmetry": 0.88, "isotope": "105Pd", "quadrupole_coupling_size_MHz": 40.1, "highest_NQR_line_MHz": 10.8}, "Au": {"Vzz_1e21_V_per_m2": -8.86, "asymmetry": 0.93, "Vzz_axis": "at 24° to its shortest bond (to Pd)", "isotope": "197Au", "quadrupole_coupling_size_MHz": 117, "highest_NQR_line_MHz": 66.6}, "Zn": {"Vzz_1e21_V_per_m2": -1.33, "asymmetry": 0.75, "isotope": "67Zn", "quadrupole_coupling_size_MHz": 3.92, "highest_NQR_line_MHz": 1.08}}}, "structure": {"cell": {"a": 11.968, "b": 4.015, "c": 6.008, "beta": 109.22}, "sites": [["Pd", "2a", 0, 0, 0], ["Pd", "4i", 0.1169, 0, 0.6853], ["Pd", "4i", 0.4443, 0, 0.6651], ["Au", "4i", 0.2226, 0, 0.3148], ["Zn", "4i", 0.3479, 0, 0.006]], "relaxed_in": "r²SCAN", "starting_structure": "a calculated one from the Alexandria database"}, "ground_state": {"method": "r²SCAN", "program": "our DFT code", "energy_above_hull_meV_per_atom": 50, "magnetic_order": "none"}, "notes_on_the_results": {"notes": ["By Löwdin's projections in our DFT code, Au's d orbitals hold 9.75 electrons, and dxy + dx²−y² − (dxz + dyz)/2 − dz² is +0.01, with z along the axis of Vzz. These counts move charge from anions to cations, so they compare only between sites with like neighbours, and to about 0.03 electron. A positive imbalance makes Vzz more positive, but uneven p orbitals, which aren't counted, often outweigh it.", "The gradient at Pd1, Pd2 and Pd3 is what is left of large parts that cancel. In our repeats of gradients over 0.3 × 10²¹ V/m² that passed our other checks, our DFT code's and VASP's sizes differed by over a quarter at 3 of 36 sites of Pd.", "The gradient at Au is less sure than the known error says. Those of linear gold(I) were 11 to 38% too small, and those of square-planar gold(III) up to 1.9 mm/s off, most of all where the measured one is near zero.", "At Pd1, Pd2, Pd3 and Zn, a coarser mesh of k-points may change the gradient by up to a quarter, or by 0.04 × 10²¹ V/m² where it is small.", "Where the asymmetry is near 1, Vzz's sign and axis say little."]}, "run_times": {"this_property": ["Our DFT code, r²SCAN single point with electric field gradients (9 atoms, 2,880 k-points): 1.7 min on 16 vCPUs (Intel Xeon).", "Our DFT code, r²SCAN single point with electric field gradients on a coarser k-mesh as a check (9 atoms, 1,617 k-points): 17 s on 16 vCPUs (Intel Xeon).", "Our DFT code, r²SCAN single point (9 atoms, 672 k-points): 21 s on 16 vCPUs (AMD EPYC).", "Together these used 38 vCPU-minutes."]}}